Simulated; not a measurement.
{"material": "amorphous SiO₂/largely crystalline HfO₂ with an oxide layer of 75% Ce and 25% Sr", "family": "dipole layers between amorphous silica and largely crystalline hafnia", "design": {"dopant": "Sr", "codopant": "Ce", "share": 75}, "added_cations_1e14_per_cm2": {"Ce": 5.44, "Sr": 1.81}, "method": "Learned potentials made this structure. NEP89 quenched the two films, and PET-MAD relaxed them, and then, with every mass set to 25 u, melted the middle of the stack at 5000 K, held it at 3200 K for 4.5 ps, cooled it to 1400 K in 9 ps and then to 100 K, and relaxed it. r²SCAN at 500 eV (PAW, Γ point, dipole correction) then relaxed it for up to 12 steps, towards 0.12 eV/Å. Atoms tagged 0 stayed where the potentials put them, and those tagged 2 moved as one body. The undoped stacks' and crystalline oxides' values were calculated beforehand in the DFT code, with the same PAW files. A threshold shift is the vacuum step of a blank, which is the same stack with a layer of HfO₂, less this stack's.", "check_against_measurements": "This method missed its check: for six elements, differences between mean shifts were 0.32 V off, where 0.25 was allowed and predicting no change gives 0.44. That supports a large change's direction, and not its size. The other quantities are unchecked. No measured shift was compared for Ce. Measured with Sr alone, in other stacks: the most negative of five caps of unknown dose (Kirsch et al., Applied Physics Letters, 2008), whose shifts were 0.25 to 0.6 V in size (Sivasubramani et al., VLSI Symposium 2007).", "limits": "There is no silicon channel, gate metal or fixed charge, and the layer was put at the interface by hand. The potentials have no explicit long-range electrostatics. PET-MAD's energies favour large dipoles more than r²SCAN's do, so it probably exaggerates differences between layers. The slab's free faces can set its gap. The melt's height is fixed by an assumed volume for each oxide, which the added thickness mostly repeats.", "note": "This is one small glass. Its step scatters from glass to glass by 0.6 to 1.2 V, depending on the layer, so only the mean of many is a prediction. A state's shares are as the DFT code divides it among the atoms, and another division would give other shares.", "zero_of_the_shifts": "The blank only adds HfO₂ to HfO₂, which should shift nothing, yet its vacuum step lies 0.26 ± 0.05 V from that of the stack with no layer, for an unknown cause. So the zero of these shifts is unsure by about that much, and those from the blank were mostly more negative than the measured ones.", "threshold_shift_of_all_cells_V": {"mean": -0.599, "standard_error": 0.063, "cells": 122, "mean_from_the_stack_with_no_layer": -0.347}, "r2SCAN": {"vacuum_step_hafnia_less_silica_eV": -0.829, "slab_gap_eV": 0.934, "highest_filled_state_shares": {"O": 0.92, "Si": 0.0, "Hf": 0.02, "Ce": 0.06, "Sr": 0.0}, "lowest_empty_state_shares": {"O": 0.04, "Si": 0.0, "Hf": 0.0, "Ce": 0.96, "Sr": 0.0}, "threshold_shift_V": -1.033, "largest_force_left_eV_per_angstrom": 0.066, "dopants": {"Ce": {"effective_coordination_number": 5.37, "oxygen_bond_angstrom": 2.243, "share_of_its_oxygens_on_Si": 0.29, "share_of_its_oxygens_on_Hf": 0.71}, "Sr": {"effective_coordination_number": 5.05, "oxygen_bond_angstrom": 2.503, "share_of_its_oxygens_on_Si": 0.25, "share_of_its_oxygens_on_Hf": 0.83}}, "Si_O_Si_bridges": 42, "oxygens_on_one_Si": 12, "O_O_bonds": 0}, "structure_from_the_learned_potentials": {"cell_angstrom": [10.5, 10.5, 29.0], "elements": "O O O O Si O Si O O O O O Si O O Si Si Si O Si Si O O O Si O Si O O Si O O O Si O O O O O Si Si O O Si O O O O O Si Si O O O O O O Si Si O Si O O O Si Si O O Si O O Si O Hf Hf O O O O O O O O O O O O Hf O O Hf Hf O O O Hf Hf O O Hf O Hf Hf O Hf Hf Hf Hf O O Hf O Hf O O O O O O O O O O Hf O O O O Hf Hf Hf Hf O O O O Hf O Hf O O Hf O O O O Ce Ce O O O Ce O O O Ce O O O O Ce O Sr Sr Ce O", "tags": "0100111100100001010001101111000100100000111011001000101111110001101011012121122222111221122212221112111211211122221211112111212221121222222121111111111111111111111111", "positions_angstrom": [[7.958, 3.794, 7.413], [6.246, 8.682, 9.795], [5.118, 6.359, 5.113], [9.864, 5.05, 5.862], [2.971, 9.513, 9.377], [0.597, 3.302, 9.522], [10.27, 2.957, 10.861], [6.268, 3.544, 16.04], [9.252, 0.925, 7.564], [0.346, 1.408, 5.431], [10.082, 4.108, 11.996], [6.62, 9.999, 7.427], [1.799, 3.466, 8.375], [5.679, 4.941, 7.202], [5.818, 0.955, 5.254], [1.419, 8.01, 11.253], [1.825, 1.175, 6.109], [6.85, 7.59, 10.827], [1.164, 7.209, 6.32], [4.845, 2.131, 5.805], [5.746, 4.946, 5.569], [6.312, 3.782, 9.496], [8.726, 2.524, 10.543], [1.703, 10.051, 6.114], [0.884, 0.309, 10.87], [6.067, 1.718, 11.221], [8.691, 4.222, 12.866], [8.704, 5.191, 14.135], [5.318, 7.782, 7.443], [0.31, 5.913, 6.894], [3.46, 8.271, 5.768], [0.591, 1.717, 11.566], [8.858, 8.914, 8.593], [5.643, 9.071, 8.376], [0.937, 9.501, 11.803], [2.117, 8.838, 8.193], [7.311, 4.863, 5.104], [4.976, 3.59, 5.053], [1.847, 2.175, 7.397], [2.095, 8.552, 6.595], [9.493, 7.544, 9.218], [7.577, 0.417, 14.567], [7.646, 0.475, 9.552], [9.296, 1.217, 5.935], [1.725, 6.924, 12.318], [3.2, 3.534, 9.161], [4.357, 10.012, 8.694], [9.771, 6.56, 7.919], [8.354, 7.157, 10.334], [6.4, 3.652, 7.886], [5.002, 7.804, 5.843], [8.697, 2.614, 5.359], [0.381, 7.651, 10.038], [8.28, 0.032, 5.385], [10.318, 0.146, 9.703], [8.261, 0.474, 12.079], [1.852, 6.394, 16.921], [8.988, 10.487, 8.821], [7.605, 1.366, 10.882], [2.933, 8.383, 10.544], [6.719, 10.214, 5.79], [3.318, 1.574, 5.531], [5.481, 2.404, 7.315], [6.51, 8.01, 12.355], [8.576, 1.127, 13.527], [8.514, 4.124, 5.916], [2.378, 0.388, 10.095], [6.064, 8.851, 5.165], [6.27, 4.729, 10.844], [4.93, 4.308, 11.63], [1.253, 4.799, 7.626], [3.014, 3.375, 14.022], [6.34, 2.37, 22.124], [8.575, 9.618, 19.897], [7.804, 2.367, 23.516], [9.933, 3.507, 16.226], [10.381, 7.295, 20.338], [1.086, 5.87, 22.127], [1.087, 9.374, 22.123], [1.089, 2.373, 22.133], [9.062, 9.383, 21.926], [3.85, 7.624, 23.882], [0.624, 2.371, 18.5], [2.436, 0.135, 19.32], [2.627, 7.638, 19.376], [6.657, 4.115, 23.946], [3.814, 9.384, 21.927], [3.262, 7.883, 16.81], [6.365, 6.168, 15.829], [3.849, 4.122, 23.893], [5.226, 7.618, 22.417], [7.809, 5.867, 23.515], [4.137, 7.938, 15.021], [1.412, 7.622, 23.935], [9.065, 2.371, 21.934], [5.22, 0.62, 22.416], [4.827, 4.861, 16.106], [7.73, 1.018, 20.193], [5.354, 1.756, 17.964], [10.471, 0.623, 22.418], [5.019, 0.659, 20.327], [0.77, 0.216, 18.148], [3.953, 9.458, 19.778], [6.662, 7.618, 23.942], [3.868, 5.905, 19.749], [0.353, 1.844, 15.526], [7.809, 9.371, 23.512], [6.338, 2.405, 19.625], [10.233, 0.577, 20.165], [4.553, 8.981, 17.905], [2.559, 5.87, 23.512], [6.336, 9.369, 22.127], [2.557, 2.371, 23.521], [9.096, 4.122, 23.89], [4.944, 4.072, 20.177], [1.405, 0.62, 23.945], [3.484, 3.541, 17.058], [2.827, 3.063, 12.441], [7.475, 5.683, 18.181], [7.948, 2.436, 18.113], [9.096, 0.619, 23.891], [8.29, 2.739, 13.464], [4.019, 2.233, 14.582], [8.813, 5.722, 19.822], [6.654, 0.62, 23.941], [1.638, 8.975, 17.245], [3.847, 0.623, 23.889], [1.408, 4.124, 23.947], [10.474, 7.623, 22.414], [9.326, 2.46, 19.73], [0.745, 7.49, 18.55], [10.473, 4.119, 22.421], [4.464, 6.233, 17.729], [9.064, 5.873, 21.93], [9.101, 7.624, 23.883], [3.816, 5.868, 21.93], [2.558, 9.374, 23.511], [3.814, 2.375, 21.935], [5.221, 4.116, 22.421], [9.735, 0.709, 16.8], [6.338, 5.866, 22.13], [3.993, 1.572, 16.421], [5.053, 7.612, 20.256], [7.739, 3.886, 20.114], [2.004, 1.044, 16.52], [10.245, 4.179, 20.328], [6.086, 8.943, 14.497], [4.064, 2.499, 10.847], [3.76, 4.817, 14.381], [7.198, 9.74, 18.416], [10.108, 0.945, 13.978], [6.544, 7.603, 18.003], [5.277, 0.139, 15.788], [7.54, 4.668, 11.802], [9.993, 9.122, 18.525], [8.079, 4.73, 16.172], [10.052, 5.848, 18.104], [2.26, 4.87, 19.263], [7.238, 8.721, 16.087], [7.869, 7.645, 19.816], [7.323, 0.712, 16.812], [5.945, 6.27, 10.483], [3.97, 6.506, 12.58], [2.844, 2.491, 19.813], [1.262, 4.371, 17.401], [1.616, 3.314, 14.835]]}, "structure_after_r2SCAN": {"cell_angstrom": [10.5, 10.5, 29.0], "elements": "O O O O Si O Si O O O O O Si O O Si Si Si O Si Si O O O Si O Si O O Si O O O Si O O O O O Si Si O O Si O O O O O Si Si O O O O O O Si Si O Si O O O Si Si O O Si O O Si O Hf Hf O O O O O O O O O O O O Hf O O Hf Hf O O O Hf Hf O O Hf O Hf Hf O Hf Hf Hf Hf O O Hf O Hf O O O O O O O O O O Hf O O O O Hf Hf Hf Hf O O O O Hf O Hf O O Hf O O O O Ce Ce O O O Ce O O O Ce O O O O Ce O Sr Sr Ce O", "tags": "0100111100100001010001101111000100100000111011001000101111110001101011012121122222111221122212221112111211211122221211112111212221121222222121111111111111111111111111", "positions_angstrom": [[7.958, 3.794, 7.413], [6.233, 8.628, 9.788], [5.118, 6.359, 5.113], [9.864, 5.05, 5.862], [2.975, 9.494, 9.375], [0.598, 3.284, 9.497], [10.297, 2.924, 10.837], [6.666, 2.996, 16.094], [9.252, 0.925, 7.564], [0.346, 1.408, 5.431], [10.113, 4.084, 11.952], [6.62, 9.999, 7.427], [1.799, 3.466, 8.375], [5.679, 4.941, 7.202], [5.818, 0.955, 5.254], [1.454, 7.992, 11.259], [1.825, 1.175, 6.109], [6.855, 7.483, 10.755], [1.164, 7.209, 6.32], [4.845, 2.131, 5.805], [5.746, 4.946, 5.569], [6.33, 3.689, 9.498], [8.756, 2.483, 10.541], [1.703, 10.051, 6.114], [0.907, 0.292, 10.869], [6.137, 1.685, 11.254], [8.752, 4.114, 12.864], [8.895, 5.048, 14.145], [5.318, 7.782, 7.443], [0.31, 5.913, 6.894], [3.46, 8.271, 5.768], [0.636, 1.711, 11.55], [8.858, 8.914, 8.593], [5.643, 9.071, 8.376], [0.98, 9.491, 11.808], [2.117, 8.838, 8.193], [7.311, 4.863, 5.104], [4.976, 3.59, 5.053], [1.847, 2.175, 7.397], [2.095, 8.552, 6.595], [9.514, 7.545, 9.213], [7.796, 0.18, 14.598], [7.66, 0.445, 9.565], [9.296, 1.217, 5.935], [1.738, 6.9, 12.327], [3.196, 3.517, 9.168], [4.357, 10.012, 8.694], [9.771, 6.56, 7.919], [8.375, 7.104, 10.293], [6.4, 3.652, 7.886], [5.002, 7.804, 5.843], [8.697, 2.614, 5.359], [0.394, 7.656, 10.047], [8.28, 0.032, 5.385], [10.34, 0.133, 9.701], [8.341, 0.413, 12.078], [2.349, 5.755, 16.959], [9.005, 10.483, 8.822], [7.664, 1.316, 10.906], [2.949, 8.372, 10.537], [6.719, 10.214, 5.79], [3.318, 1.574, 5.531], [5.481, 2.404, 7.315], [6.562, 7.827, 12.306], [8.705, 0.993, 13.551], [8.514, 4.124, 5.916], [2.389, 0.376, 10.077], [6.064, 8.851, 5.165], [6.286, 4.635, 10.853], [4.914, 4.222, 11.585], [1.253, 4.799, 7.626], [3.358, 2.877, 14.129], [6.85, 1.674, 22.141], [9.082, 8.927, 19.933], [8.315, 1.671, 23.534], [10.25, 2.91, 16.264], [10.873, 6.645, 20.36], [1.597, 5.174, 22.144], [1.597, 8.678, 22.141], [1.6, 1.677, 22.151], [9.573, 8.687, 21.943], [4.361, 6.928, 23.9], [1.059, 1.711, 18.465], [2.936, -0.501, 19.276], [3.117, 7.004, 19.409], [7.167, 3.419, 23.963], [4.324, 8.688, 21.944], [3.723, 7.262, 16.848], [6.719, 5.636, 15.926], [4.359, 3.426, 23.911], [5.737, 6.922, 22.434], [8.32, 5.171, 23.533], [4.475, 7.37, 15.009], [1.922, 6.926, 23.953], [9.575, 1.675, 21.952], [5.731, -0.076, 22.433], [5.216, 4.274, 16.176], [8.219, 0.317, 20.244], [5.771, 1.089, 17.97], [10.981, -0.073, 22.436], [5.516, -0.034, 20.338], [1.244, -0.44, 18.129], [4.417, 8.79, 19.802], [7.172, 6.922, 23.959], [4.351, 5.229, 19.792], [0.667, 1.286, 15.565], [8.32, 8.675, 23.53], [6.779, 1.695, 19.647], [10.739, -0.103, 20.165], [5.056, 8.327, 17.927], [3.069, 5.174, 23.53], [6.847, 8.673, 22.144], [3.068, 1.675, 23.538], [9.607, 3.426, 23.907], [5.422, 3.384, 20.185], [1.915, -0.076, 23.962], [3.905, 2.932, 17.115], [3.07, 2.658, 12.544], [7.992, 5.037, 18.17], [8.375, 1.69, 18.164], [9.606, -0.077, 23.908], [8.412, 2.616, 13.497], [4.389, 1.73, 14.613], [9.294, 5.029, 19.844], [7.164, -0.076, 23.959], [2.13, 8.346, 17.259], [4.357, -0.073, 23.907], [1.919, 3.428, 23.965], [10.984, 6.927, 22.431], [9.779, 1.767, 19.767], [1.236, 6.843, 18.591], [10.983, 3.423, 22.439], [4.926, 5.589, 17.805], [9.574, 5.177, 21.947], [9.611, 6.928, 23.9], [4.327, 5.172, 21.947], [3.068, 8.678, 23.528], [4.324, 1.679, 21.952], [5.732, 3.42, 22.438], [10.16, 0.039, 16.782], [6.848, 5.17, 22.148], [4.361, 0.986, 16.44], [5.556, 6.934, 20.259], [8.214, 3.199, 20.114], [2.398, 0.445, 16.485], [10.731, 3.483, 20.329], [6.4, 8.498, 14.499], [4.136, 2.378, 10.767], [4.085, 4.323, 14.473], [7.698, 9.054, 18.459], [10.255, 0.778, 13.936], [6.993, 6.968, 18.059], [5.555, -0.48, 15.758], [7.52, 4.552, 11.873], [10.476, 8.457, 18.52], [8.451, 4.213, 16.123], [10.556, 5.208, 18.148], [2.729, 4.225, 19.316], [7.641, 8.261, 16.043], [8.352, 6.958, 19.846], [7.75, 0.045, 16.865], [6.002, 6.148, 10.387], [3.876, 6.184, 12.81], [3.285, 1.842, 19.869], [1.678, 3.737, 17.462], [1.991, 2.791, 14.991]]}, "run_times": ["melt and quench of 2 cells with the learned potential PET-MAD, 64 runs (166 atoms): 2,033 to 5,588 s each on 4 vCPUs (AMD EPYC, Intel Xeon).", "r²SCAN relaxation, 128 runs (166 atoms): 487 to 14,001 s each on 16 vCPUs (AMD EPYC, Intel Xeon).", "HSE06 single point, 4 runs (166 atoms): 531 to 1,068 s each on 16 vCPUs (AMD EPYC, Intel Xeon)."]}